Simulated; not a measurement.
{"formula": "In3GaTe4", "space_group": "I-42m", "property": "electronic permittivity and Born charges", "method": {"name": "HSE06 perturbation theory, with the ions held, on the structure from r²SCAN+rVV10", "program": "dft", "known_error": "In our tests of HSE06 on 19 crystals without moments, the electronic permittivity was typically 2% from the measured one, and at worst 35% too low."}, "notes": ["HSE06, or a U, can also open a gap in a crystal that is really a metal, and an insulator's response then doesn't apply to it.", "The structure's stability wasn't tested in HSE06.", "The remaining notes are on the crystal's structure and ground state.", "The ground state's two gaps alone don't show whether spin–orbit coupling has inverted the bands."], "caution": "Some of these results are doubtful; see the notes after them.", "values": {"electronic_permittivity": null, "refractive_index": null, "principal_refractive_indices": null, "birefringence": null, "reflectance_below_the_gap": null, "electronic_polarisability_Å3_per_formula_unit": null, "electronic_permittivity_tensor": null, "born_charges_e": null}, "structure": {"cell": {"a": 8.437, "c": 6.965}, "sites": [["In", "2a", 0, 0, 0], ["In", "4c", 0, 0.5, 0], ["Ga", "2b", 0, 0, 0.5], ["Te", "8i", 0.1767, 0.1767, 0.2673]], "relaxed_in": "r²SCAN+rVV10", "starting_structure": "a calculated one from the Materials Project"}, "ground_state": {"method": "r²SCAN+rVV10", "program": "dft", "energy_above_hull_meV_per_atom": 76, "magnetic_order": "none"}, "notes_on_the_results": {"notes": ["The numbers that follow are only as calculated, and are too unsure to count as results. The response to a field didn't converge with the k-points of our usual mesh, and no finer one was run. In HSE06 the least direct gap is under our limit of 0.3 eV, below which the response to a field may not be converged.", "Electronic permittivity ε∞, with the ions held: 11.36 in the plane of a and b and 12.45 along c, with a mean of 11.72. Well below the gap and above the vibrations, the mean gives a refractive index of 3.424, and the birefringence is 0.159, with the higher index for a field along c.", "Born charges in e, as means over directions: In1 +2.99 (principal values +2.41, +2.41 and +4.14), In2 +2.88 (principal values +2.64, +2.73 and +3.27), Ga +2.75 (principal values +2.25, +2.25 and +3.74), Te −2.87 (principal values −3.29, −2.68 and −2.65).", "The crystal has no gap in r²SCAN+rVV10, and a separate run found one of 0.13 eV in HSE06. Band gap in HSE06, with spin–orbit coupling: 0.13 eV, against 0.13 eV without it.", "Where the gap without exact exchange is narrow or closed, as it is here, HSE06's electronic permittivity can be far off.", "The remaining notes are on the crystal's structure and ground state.", "The ground state's bands, in r²SCAN+rVV10, touch or overlap only slightly, and that functional can close a real gap."]}, "run_times": {"this_property": ["HSE06 single point (8 atoms, 32 k-points): 16 s on 16 vCPUs (Intel Xeon).", "HSE06 DFPT permittivity and Born charges with their ground state (8 atoms, 32 k-points): 12 min on 16 vCPUs (Intel Xeon).", "Together these used 3.3 vCPU-hours."]}}